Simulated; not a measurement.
{"formula": "YNiZn", "space_group": "Pmma", "property": "orbital make-up of the electronic states", "method": {"name": "r²SCAN, with Löwdin's projections of the states", "program": "our DFT code", "known_error": "In our tests on 61 crystals, our DFT code and VASP agreed within 0.05 eV on a centre and 1 point on a share nine times in ten, but another choice of orbitals often changes a share by 10 to 60% of itself, and typically moves a centre by 0.1 eV, or by 0.3 for an early metal's d and 0.7 for a metal's p."}, "notes": ["Our DFT code projects the states on free atoms' orbitals, made orthogonal by Löwdin's method, and our own script averages over energy, so counts and shares are approximate.", "A shell's centre is the mean energy of the middle 80% of its filled states, over all its element's atoms, and its marks are the means around their 10% and 90% points. Its count includes its share of the bonds, so a formally empty shell has one too.", "In our tests against measurement (in arXiv:1505.05245 and arXiv:2007.11150), r²SCAN put the d states of Zn and Cd 1.6 to 3.2 eV too high.", "Energies are from the Fermi level, and states are counted down to −12 eV, or −17 for Y 4d and Zn 3d. A shell may have gaps between its marks, so its centre is a mean and needn't be a level. Weight in a distant band can pull a mark far out, and the centre too.", "Densities of states are of both spins, and are converged to about 5%, except beside narrow peaks and in dips. Those at the Fermi level are averaged over about 0.1 eV, so beside a steep edge they take in its tail.", "The rest of the states lies in shells that aren't named, such as most elements' outer s, or in no orbital, as between the atoms. Most metals' empty p shells aren't projected on, so their neighbours' counts and shares take in part of that weight.", "The d shell of Y is wide enough to take in part of the neighbours' states, so its weight in the filled states and at the Fermi level can be too high."], "caution": "The crystal's structure or ground state is in some doubt; see the notes after the results.", "values": {"filled_shells": {"Y 4d": {"electrons_per_atom": 2.4, "centre_eV": -2.24, "lower_mark_eV": -4.9, "upper_mark_eV": -0.3}, "Ni 3d": {"electrons_per_atom": 9.0, "centre_eV": -1.9, "lower_mark_eV": -2.8, "upper_mark_eV": -1.1}, "Zn 3d": {"electrons_per_atom": 9.9, "centre_eV": -7.24, "lower_mark_eV": -7.5, "upper_mark_eV": -7.0}}, "states_at_the_fermi_level_per_eV_per_atom": 0.62, "mean_states_per_eV_per_atom_in_ranges_from_the_fermi_level": {"−1.5 to 0 eV": 0.83, "−0.3 to 0 eV": 0.62, "0 to 0.3 eV": 0.69, "0 to 1.5 eV": 0.64}, "shares_at_the_fermi_level_percent": {"Y 4d": 44, "Ni 3d": 23, "Zn 3d": 1, "the rest": 32}, "states_at_the_fermi_level_per_eV_per_atom_of_its_element": {"Y 4d": 0.83, "Ni 3d": 0.42, "Zn 3d": 0.01}}, "structure": {"cell": {"a": 12.123, "b": 3.81, "c": 6.962}, "sites": [["Y", "2e", 0.25, 0, 0.13], ["Y", "4i", 0.0442, 0, 0.7448], ["Ni", "2e", 0.25, 0, 0.5481], ["Ni", "4j", 0.0912, 0.5, 0.0484], ["Zn", "2f", 0.25, 0.5, 0.7833], ["Zn", "4j", 0.1363, 0.5, 0.419]], "relaxed_in": "r²SCAN", "starting_structure": "a calculated one from the Alexandria database"}, "ground_state": {"method": "r²SCAN", "program": "our DFT code", "energy_above_hull_meV_per_atom": 15, "magnetic_order": "none"}, "notes_on_the_results": {"notes": ["Within 1.5 eV of the Fermi level the density of states, per eV and atom and averaged over about 0.1 eV, is highest (2.23) at the lower end of that range. Within 1.5 eV of the Fermi level it is lowest (0.51) at +1.45 eV.", "The remaining notes are on the crystal's structure and ground state.", "The crystal lies 15 meV per atom above another structure of this formula, one built by analogy with a form of YPdZn, in space group Pnma."]}, "run_times": {"this_property": ["Our DFT code, r²SCAN single point with density of states (18 atoms, 135 k-points, 1,020-point k-mesh for the density of states): 42 s on 16 vCPUs (AMD EPYC)."]}}